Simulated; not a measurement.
{"formula": "Ca2AsI", "space_group": "R-3m", "property": "electronic permittivity and Born charges", "method": {"name": "HSE06 perturbation theory, with the ions held, on the structure from r²SCAN+rVV10", "program": "dft", "known_error": "In our tests of HSE06 on 19 crystals without moments, the electronic permittivity was typically 2% from the measured one, and at worst 35% too low."}, "notes": ["The indices and the reflectance, at normal incidence, hold well below the gap and above the vibrations, and the polarisability is by Clausius and Mossotti's relation. A single permittivity is a mean over directions, and the single index and the reflectance follow from the mean electronic permittivity. The principal indices are listed lowest first, and the birefringence is their spread.", "Tensors have x along a and y in the plane of a and b, and a Born tensor is that of the atom at its site's listed position, with a row for each direction of the field.", "The structure's stability wasn't tested in HSE06.", "The values leave out spin–orbit coupling.", "The remaining notes are on the crystal's structure and ground state.", "The gap in r²SCAN+rVV10 is typically 20 to 30% too narrow, by our tests."], "structure": {"cell": {"a": 4.361, "c": 22.166}, "sites": [["Ca", "6c", 0, 0, 0.2683], ["As", "3a", 0, 0, 0], ["I", "3b", 0, 0, 0.5]], "relaxed_in": "r²SCAN+rVV10", "starting_structure": "a measured one from the Crystallography Open Database"}, "values": {"electronic_permittivity": 5.56, "refractive_index": 2.36, "principal_refractive_indices": [2.307, 2.383, 2.383], "birefringence": 0.076, "reflectance_below_the_gap": 0.163, "electronic_polarisability_Å3_per_formula_unit": 17.5, "electronic_permittivity_tensor": [[5.68, 0, 0], [0, 5.68, 0], [0, 0, 5.32]], "born_charges_e": [{"site": "Ca", "mean": 2.19, "tensor": [[2.26, 0, 0], [0, 2.26, 0], [0, 0, 2.03]]}, {"site": "As", "mean": -2.89, "tensor": [[-3.18, 0, 0], [0, -3.18, 0], [0, 0, -2.31]]}, {"site": "I", "mean": -1.48, "tensor": [[-1.35, 0, 0], [0, -1.35, 0], [0, 0, -1.76]]}]}, "ground_state": {"method": "r²SCAN+rVV10", "program": "dft", "energy_above_hull_meV_per_atom": 0, "magnetic_order": "none"}, "run_times": {"this_property": ["HSE06 single point (4 atoms, 32 k-points): 6 s on 16 vCPUs (AMD EPYC).", "HSE06 DFPT permittivity and Born charges with their ground state (4 atoms, 32 k-points, 144-point k-mesh for the field's response in a reduced basis, 400-point k-mesh for the sum of the electric susceptibility, 3×3×3 k-mesh for the exact exchange in that response): 5.4 min on 16 vCPUs (AMD EPYC).", "Together these used 88 vCPU-minutes."]}}